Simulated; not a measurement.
{"property": "adsorption energy", "adsorbate": "InMe3", "adsorbate_name": "trimethylindium", "adsorbate_formula": "C3H9In", "surface": "bare Ag(111)", "series": ["Adsorption of the compounds MMe3 on bare Ag(111), changing the central atom M", "Adsorption of InMe3 on the close-packed faces of bare metals, changing the metal"], "definition": "The energy of the slab with one adsorbate, less those of the relaxed clean slab and the free adsorbate, so that a negative one means binding. It has no zero-point, thermal or spin–orbit term.", "method": "Plane-wave PAW DFT, with a dipole correction and Gaussian smearing of 0.2 eV, extrapolated to none. r²SCAN+rVV10 relaxed the slabs at a cutoff of 570 eV with a shifted 2×2 mesh, and their energies are single points with a shifted 4×4 mesh. rev-vdW-DF2 and vdW-DF2 each relaxed the lowest structure and its references again, with no search of its own (so a looser form may be lower in it) and with the slab scaled to its own lattice, at 510 eV (570 for vdW-DF2). The free adsorbate is in a box, at Γ with 0.01 eV of smearing, relaxed from a conformer that the learned potential OrbMol chose. The DFT code's cutoffs are the middle of a smooth edge, and its single points have its search for lower electronic states. The slab's runs have no spin.", "slab": "The slab was cut from the bulk crystal, with 4 atomic layers. The lowest 2 are held at the bulk's places. Its cell has 64 Ag, and one adsorbate on one side, which is 0.87 per nm².", "search": "The learned potential PET-MAD with D3 and another learned potential proposed poses from 240 starts and 48 further moves. DFT took a few steps in 10 trials, and went on to relax 4. The search was for the whole molecule, and didn't look for its reactions, whose products may lie much lower. Starts were put in contact, so a barrier may lie between the gas and a structure here.", "known_errors": "Against 16 measured energies of NH₃ and small organic molecules on Cu, Ag, Au and Pt, r²SCAN+rVV10 failed our check. It missed them by 0.22 eV on average (31% of their mean), always binding too strongly, and changes between like cases by 0.22 eV (42%). The other methods' errors in the energies were 11% in rev-vdW-DF2, 34% in vdW-DF2 and 55% in RPBE (4 cases). None of those adsorbates had In. Against the RPA on its own structures, on Cu, Ru, Mo and TiN, r²SCAN+rVV10 bound molecules more strongly by 0.42 eV on average (44%, in 38 cases), and atoms and radicals by 0.45 eV (12%, in 17). rev-vdW-DF2 did so by 21% and 13%. In 70 random cases, two searches that were at least as thorough as this one differed by over 0.05 eV in five (by up to 1.2 eV, or about 50%), and in a sixth only one of them found a minimum with the molecule whole. So a lower structure is missed in a few per cent or more. In 25 cases, 1.3 to 2 times the area moved the energy by 0.02 eV on average (1%), and 0.19 at most. On ten metallic faces two more held layers moved CO's and O's energies by 0.06 eV on average (2%), and by 0.13 at most.", "adsorption_energy_eV": {"r²SCAN+rVV10": -1.05, "rev-vdW-DF2": -0.72, "vdW-DF2": -0.51}, "agreement": "The 3 functionals agree on the sign. They span 0.54 eV, or 51% of r²SCAN+rVV10's value.", "log10_of_the_desorption_rate_per_s": {"about": "Only an estimate, which takes the binding energy for the barrier. Its prefactor of 1e16 per second is assumed, and could be off by two or three powers of ten. Each 0.1 eV of error in the energy is about another, and r²SCAN+rVV10 mostly binds too strongly, so the true rate is probably higher, and may lie outside the range. A reaction may come first.", "150 °C": {"r²SCAN+rVV10": 3, "range_over_the_functionals": [3, 10]}, "300 °C": {"r²SCAN+rVV10": 7, "range_over_the_functionals": [7, 12]}}, "in_r²SCAN+rVV10": {"geometry": {"about": "A bond here is a distance within 0.4 Å of the sum of two covalent radii, or 0.3 Å with H.", "binding": "Its In is bonded to 3 Ag of the surface, in a hollow with no atom of the next layer beneath it.", "bonds_to_the_surface": {"adsorbate In (which had bonds to 3 C) to surface Ag": {"ang": [3.02, 3.03, 3.03], "bond_index_ICOBI": [0.17, 0.17, 0.17]}}, "height_of_its_lowest_In_over_the_outermost_Ag_ang": 2.54, "its_most_changed_bonds_free_and_adsorbed_ang": {"In–C": [[2.169, 2.207], [2.169, 2.207], [2.169, 2.206]]}, "angles_free_and_adsorbed_deg": {"at its bonded In": [[119.3, 120.0, 120.7], [114.6, 114.8, 114.8]]}, "largest_move_in_the_slab_but_for_H_ang": {"Ag": 0.03}, "shortest_distance_to_its_periodic_images_ang": 6.01}, "parts_of_the_energy_eV": {"straining_the_slab": 0.01, "straining_the_adsorbate": 0.26, "between_its_periodic_images_without_the_slab": 0.0, "joining_the_two_in_those_shapes": -1.32}, "rVV10's_term_within_the_whole_eV": -0.52, "bader_charges_e": {"net_on_the_adsorbate's_atoms": -0.13, "at_its_closest_bonds_before_and_after": {"adsorbate In (which had bonds to 3 C)": [1.23, 1.11], "surface Ag": [-0.02, -0.01]}}, "dipole_of_the_free_adsorbate_debye": 0.01, "work_function_clean_and_covered_eV": [4.51, 4.45], "d_band_centre_of_the_clean_site_from_the_fermi_level_eV": {"Ag": -4.39}, "other_relaxed_structures": [{"binding": "Its In is bonded to 3 Ag of the surface, in a hollow with an atom of the next layer beneath it.", "closest_bonds": ["adsorbate In (which had bonds to 3 C) to surface Ag, 3.02 Å", "adsorbate In (which had bonds to 3 C) to surface Ag, 3.02 Å"], "energy_from_the_same_zero_eV": -1.05}], "structure": {"about": "In Å, from the slab's nearest atom, with z along the outward normal.", "cell_ang": [[11.53, 0.0, 0.0], [-5.765, 9.985, 0.0], [0.0, 0.0, 28.0]], "adsorbate": ["In -1.45 -0.83 2.53", "C 0.42 0.22 3.04", "H 0.42 0.25 4.13", "H 0.46 1.25 2.68", "H 1.31 -0.31 2.71", "C -1.47 -2.97 3.04", "H -0.58 -3.51 2.71", "H -2.36 -3.50 2.68", "H -1.49 -2.99 4.13", "C -3.30 0.27 3.05", "H -3.31 0.27 4.15", "H -3.30 1.30 2.71", "H -4.21 -0.22 2.70"], "nearest_atoms_of_the_slab": ["Ag 0.00 0.00 0.00", "Ag -1.44 -2.50 0.00", "Ag -2.89 0.00 0.00", "Ag 1.44 2.50 -0.02", "Ag -2.89 -5.00 -0.02", "Ag -5.78 0.00 -0.02", "Ag -4.33 2.50 -0.02", "Ag 0.00 -5.00 -0.02", "Ag 2.89 0.00 -0.02", "Ag -4.34 -2.50 -0.02", "Ag 1.45 -2.50 -0.02", "Ag -1.45 2.51 -0.02"]}}, "as_the_other_functionals_relaxed_it": {"rev-vdW-DF2": {"lattice_longer_by_percent": 0.8, "bond_from_its_In_to_Ag_ang": 3.1}, "vdW-DF2": {"lattice_longer_by_percent": 6.2, "binding": "Its In is near enough to the surface's Ag for a long or partial bond.", "distance_from_its_In_to_Ag_ang": 3.54}}, "orbital_levels_from_the_vacuum_eV": {"about": "An empty level within 1.2 eV of the vacuum is left out.", "r²SCAN+rVV10": {"free_adsorbate": {"highest_filled": -6.04, "lowest_empty": -1.29}}}, "runs_below": "They are those on the slab with its adsorbate, and any that ran out of memory. The references' had like inputs, and are left out with their warnings. The first steps were stopped after six on purpose, which the DFT code can call a failure.", "run_times": ["relaxations with a learned potential, and not DFT (77 atoms): 24 s on one shared H100.", "search for poses with the learned potential PET-MAD-S 1.6.0 and D3 (77 atoms): 1,039 s on 16 vCPUs (AMD EPYC).", "r²SCAN+rVV10 first steps from several poses in the DFT code, 3 runs (77 atoms): 481 to 1,602 s each on 8 vCPUs (AMD EPYC, Intel Xeon).", "r²SCAN+rVV10 relaxation, 3 runs (77 atoms): 135 to 2,011 s each on 8 vCPUs (Intel Xeon).", "r²SCAN+rVV10 single point, 3 runs (77 atoms): 294 to 1,019 s each on 16 vCPUs (AMD EPYC, Intel Xeon).", "rev-vdW-DF2 relaxation (77 atoms): 578 s on 8 vCPUs (Intel Xeon).", "rev-vdW-DF2 single point (77 atoms): 93 s on 16 vCPUs (AMD EPYC).", "vdW-DF2 relaxation (77 atoms): 551 s on 8 vCPUs (Intel Xeon).", "vdW-DF2 single point (77 atoms): 129 s on 16 vCPUs (AMD EPYC)."]}